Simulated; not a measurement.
{"formula": "Cs2Pd(N3)4", "space_group": "P2_1/c", "property": "doping limits", "method": {"name": "r²SCAN supercells of the charged native defects, at one k-point, corrected for their size, and set against HSE06's band edges", "program": "VASP 6.6.1, with our DFT code for the band edges and the permittivity, and pydefect 0.10.1 for the correction", "known_error": "Where two crystals' limits differed by 0.75 eV or more, the one with the lower value had reached the higher measured carrier density in 26 of 26 p-type pairs, mostly against three oxides, and 36 of 47 n-type ones, and in wide gaps the limits can be too hopeful by 0.7 eV or more."}, "notes": ["A limit is the Fermi level at which the first of these native defects costs nothing, and says nothing of whether a dopant dissolves or is shallow.", "The remaining notes are on the crystal's structure and ground state.", "r²SCAN makes azides too stable beside N₂. So an azide can seem stable though the real one would release energy by giving off N₂.", "The gap in r²SCAN is typically 20 to 30% too narrow, by our tests."], "structure": {"cell": {"a": 7.158, "b": 7.331, "c": 11, "beta": 104.83}, "sites": [["Cs", "4e", 0.2901, 0.161, 0.3184], ["Pd", "2a", 0, 0, 0], ["N", "4e", 0.1336, 0.5731, 0.3649], ["N", "4e", 0.1585, 0.6794, 0.6265], ["N", "4e", 0.1928, 0.6685, 0.0993], ["N", "4e", 0.2343, 0.5198, 0.0825], ["N", "4e", 0.2935, 0.6348, 0.3887], ["N", "4e", 0.4471, 0.6945, 0.4025]], "relaxed_in": "r²SCAN", "starting_structure": "a calculated one from the Open Quantum Materials Database"}, "values": {"host_band_gap_eV": 3.0, "p_type_limit_above_valence_band_eV": null, "n_type_limit_below_conduction_band_eV": null, "growth_for_these_limits": "the only one that competing phases leave"}, "ground_state": {"method": "r²SCAN", "program": "our DFT code", "energy_above_hull_meV_per_atom": 285, "magnetic_order": "none"}, "notes_on_the_results": {"notes": ["The limits are from vacancies of Cs, Pd and N; the vacancy of a whole N₃ group; interstitial Cs, Pd and N; the antisites Cs on Pd, Cs on N, Pd on Cs, Pd on N, N on Cs and N on Pd. Of the sites of N, only three were calculated. Net charges are in brackets, with any spin. The elements' usual charges are no guide here, so each is taken with its electrons paired at growing charges of both signs, up to one that is too great for it, and beyond 4 only as far as its ions' full charges lead. One that involves only Cs keeps its usual charge, though. Unpaired electrons are tried where one of those states has a level for them. A listed state needn't be the defect's stable one anywhere in the gap, and at a high charge may include carriers that the host traps beside it. A defect that rebuilds its bonds in a way that wasn't calculated may cost less, which would make a limit too hopeful. No group was calculated as an interstitial. The supercell has 60 atoms, and its images lie 10.2 Å apart. There, at one mean-value k-point, away from Γ, VASP relaxed 124 defect structures with PBEsol, and then, with r²SCAN, each defect's best at each charge that it held. A relaxation stops, often at its first step in the second functional, once it is predicted to gain under 4 meV more in the first or 8 meV in the second, and that gain is counted. One that runs out of steps may have up to 50 meV left. The size correction (after Kumagai and Oba) uses a static permittivity of 4.9 to 9.6 by axis.", "Aligned by the mean electrostatic potential, HSE06's valence-band top lies 0.60 eV below r²SCAN's, and its conduction-band bottom 0.50 eV above r²SCAN's, whose gap is 1.91 eV with the supercell's settings. In compounds of Pd, HSE06's gap may err either way, and the limits with it, which we haven't checked. The chemical potentials are bounded by the crystal's competing phases, calculated in our DFT code with r²SCAN at 0 K, and by N₂ at 1000 K and 1 bar, with free energies from CODATA and the NIST-JANAF tables. Any lower form of its own formula is ignored. These energies put the crystal 278 meV per atom above its competing phases of other formulas, so it is taken as level with them, which narrows the chemical potentials' range or fixes them. No growth is in equilibrium with so unstable a crystal. Its own atoms' chemical potentials are on average 0.28 eV higher than those that are used, and one element's may be many times that, which could shift a limit either way.", "p-type limit: not settled, since the whole cell rearranged around the N₃ vacancy (+), which might pin first. The structures that did settle put it at 2.55 eV or more, counted from the valence-band top into the gap. With the Fermi level at that value, the N vacancy (+) costs nothing. This is with chemical potentials, counted from the elements at 0 K, of −0.77 eV for Cs, 0.00 eV for Pd and 0.00 eV for N, in equilibrium with elemental Pd and solid CsN₃ from the Materials Project. By these energies the crystal can't form from N₂ at 1000 K and 1 bar (−1.03 eV for N).", "In that growth, with the Fermi level at the valence-band top, the formation energies, in the order in which the donors would pin it, are −2.55 eV for the N vacancy (+), −1.36 eV for Pd on N (+), −0.33 eV for interstitial Pd (+, spin 1/2), −0.47 eV for interstitial Pd (2+), 2.27 eV for Pd on Cs (+), 2.91 eV for interstitial N (+) and 3.95 eV for N on Pd (+). For the Pd vacancy (2+), interstitial Cs (+), a lower form of interstitial N (+), Cs on N (2+), Pd on N (3+) and a lower form of N on Pd (+) there is only a rough estimate from PBEsol, by which each would pin the Fermi level later. Around the N vacancy (+), its nearest N (at first 1.20 Å away) moves about 0.45 Å inwards.", "n-type limit: not settled, since the whole cell rearranged around Cs on Pd (−), which might pin first. The structures that did settle put it at 1.31 eV or more, counted from the conduction-band bottom into the gap. With the Fermi level at that value, the N vacancy (−) costs nothing. This is in the same growth.", "In that growth, with the Fermi level at the conduction-band bottom, the formation energies, in the order in which the acceptors would pin it, are −1.31 eV for the N vacancy (−), −1.10 eV for the N₃ vacancy (−), −0.99 eV for the N₃ vacancy (2−, spin 1/2), −0.79 eV for the Pd vacancy (2−), −0.07 eV for Pd on N (−), 0.81 eV for the Pd vacancy (−, spin 1/2), 3.87 eV for Pd on Cs (3−), 1.61 eV for the Cs vacancy (−), 3.15 eV for Pd on Cs (−) and 3.86 eV for interstitial N (−). Where a defect costs more at a greater charge, by these energies it never takes that charge with the Fermi level in the gap. For a lower form of interstitial N (−), interstitial N (3−), Cs on N (2−), Pd on Cs (2−) and N on Pd (−) there is only a rough estimate from PBEsol, by which each would pin the Fermi level later. Around the N vacancy (−), one N atom nearby moves 1.0 Å, to lie between two empty sites, and then has 1 N at 1.15 Å, while one other N atom moves 0.9 Å towards the site.", "The Pd vacancy (4+), the Pd vacancy (3+), the N vacancy (3+), the N vacancy (2+), the N₃ vacancy (3+), the N₃ vacancy (2+), interstitial Pd (4+), interstitial Pd (3+), interstitial N (3+), interstitial N (2+), Cs on Pd (+), Cs on N (4+), Pd on Cs (3+), Pd on Cs (2+), Pd on N (5+), Pd on N (2+), Pd on N (4+), N on Cs (2+), N on Cs (+) and N on Pd (3+) are left out, since each doesn't hold that charge here, and takes electrons from the valence band or from distant atoms. The Pd vacancy (4−), the N vacancy (3−), the N vacancy (2−), the N₃ vacancy (3−), interstitial Pd (2−), interstitial Pd (−), Cs on Pd (3−), Cs on N (4−), Pd on N (3−), Pd on N (2−), N on Cs (2−), N on Cs (−) and N on Pd (3−) are left out, since each doesn't hold that charge here, and gives electrons to the conduction band or to distant atoms. Whether a defect holds a charge was tested only in PBEsol or r²SCAN, so a state that is left out might be held with the Fermi level between r²SCAN's band edge and HSE06's. One of the runs for N on Cs (2−) gave no usable energy, so a cheaper form may have been missed. A hole or an electron in a wide orbital that is made of a band's own states is taken to move with that band's edge from r²SCAN to HSE06. The formation energies above include that change, which is 0.50 eV for the N₃ vacancy (2−, spin 1/2) and 1.00 eV for Pd on Cs (3−)."]}, "run_times": {"this_property": ["Our DFT code, r²SCAN single point (30 atoms, 24 k-points): 10 s on 4 vCPUs (AMD EPYC).", "Our DFT code, HSE06 single point with band energies (30 atoms, 24 k-points, bands at 2 k-points): 3.3 min on 32 vCPUs (Intel Xeon).", "Our DFT code, r²SCAN single point with band energies (30 atoms, 36 k-points, bands at 4 k-points): 7 s on 16 vCPUs (Intel Xeon).", "Our DFT code, r²SCAN DFPT Γ-point phonons, permittivity and Born charges with their ground state (30 atoms, 24 k-points, further k-points of its own for the field's response): 2.8 min on 16 vCPUs (Intel Xeon).", "pydefect, finite-size charge corrections, 140 runs: 2 to 4 s each on 4 vCPUs, summing to 5.5 min.", "Its runs, timed or not, include those on the perfect crystal, and any on an element, but not those behind its hull of competing phases."]}}